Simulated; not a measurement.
{"formula": "CaP2N4", "space_group": "Cc", "property": "quasiparticle band gap", "method": {"name": "G₀W₀ from r²SCAN, without phonons or spin–orbit coupling", "program": "dft", "known_error": "In our tests on 44 semiconductors without heavy atoms, none an oxide, G₀W₀ from r²SCAN missed the measured band gap by 0.15 eV on average, and was more often too wide."}, "notes": ["Excitons absorb light below this gap: by some tens of meV in a covalent semiconductor, by up to several tenths of an eV in an oxide, and by 1 to 4 eV where molecular ions or separate groups, such as NO₂⁻ or VO₄³⁻, hold them.", "The DFT code gives the quasiparticle levels, and our own scripts extrapolate them in plane waves and k-points and interpolate them onto a denser mesh of k-points.", "Coordinates of k are in the reciprocal axes of the conventional cell."], "caution": "The crystal's structure or ground state is in some doubt; see the notes after the results.", "structure": {"cell": {"a": 6.896, "b": 11.502, "c": 5.325, "beta": 129.46}, "sites": [["Ca", "4a", 0, 0.1299, 0], ["P", "4a", 0.0099, 0.4793, 0.1313], ["P", "4a", 0.3095, 0.1853, 0.7864], ["N", "4a", 0.0294, 0.2367, 0.591], ["N", "4a", 0.1848, 0.492, 0.0233], ["N", "4a", 0.2685, 0.0626, 0.9044], ["N", "4a", 0.3978, 0.1561, 0.5649]], "relaxed_in": "r²SCAN", "starting_structure": "a guess, made by putting other elements into another crystal's structure, and relaxing or resizing it with learned potentials"}, "values": {"band_gap_eV": 5.88, "gap_type": "indirect", "valence_top_at": "zone-boundary point k = (0, 1, 0)", "conduction_bottom_at": "Γ", "least_direct_gap_eV": 6.1, "least_direct_gap_at": "Γ", "numerical_error_eV": 0.07, "quasiparticle_weight_at_valence_top": 0.8, "quasiparticle_weight_at_conduction_bottom": 0.84, "gap_between_the_same_states_in_r²SCAN_eV": 4.08, "gap_between_the_same_states_with_bare_exchange_eV": 12.8}, "ground_state": {"method": "r²SCAN", "program": "dft", "energy_above_hull_meV_per_atom": 77, "band_gap_eV": 4.08, "magnetic_order": "none"}, "notes_on_the_results": {"notes": ["On 48 k-points, with the screening and the empty bands cut off at 100 eV, G₀W₀'s gap is an unconverged 5.52 eV. Extrapolating the mesh, from 16 and 48 points, changes that by 0.00 eV. Extrapolating the basis, by runs with harder PAW files and cutoffs of up to 260 eV on a coarser mesh, and by a remainder that is fitted to higher cutoffs in small cells, changes it by +0.36 eV. The numerical error is about ±0.07 eV, mostly from the basis.", "The remaining notes are on the crystal's structure and ground state.", "The crystal lies 77 meV per atom above another structure of this formula, one from our own calculations in space group Ama2."]}, "run_times": {"this_property": ["G₀W₀@r²SCAN quasiparticle energies with their ground state, 4 runs (14 atoms): from 8 s (6 k-points, 410 bands, 100 eV screening cutoff) to 25 s (6 k-points, 825 bands, 165 eV screening cutoff) on 4 vCPUs (AMD EPYC), summing to 62 s.", "G₀W₀@r²SCAN quasiparticle energies with their ground state, 2 runs (14 atoms): 55 s (48 k-points, 410 bands, 100 eV screening cutoff) and 60 s (6 k-points, 1,592 bands, 260 eV screening cutoff) on 16 vCPUs (Intel Xeon).", "r²SCAN single point with band energies (14 atoms, 60 k-points, bands at 19 k-points): 8 s on 4 vCPUs (AMD EPYC).", "Together these used 35 vCPU-minutes."]}}